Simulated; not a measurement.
{"fragment": "PH2", "formula": "PH2", "face": "β-Mo₂N(001)", "about": "Part of a network of reactions for the thermal atomic layer deposition of Mo2N on itself. The slab was cut from the crystal at rev-vdW-DF2's lattice (a = 4.244, c = 7.987 Å), and is 10.3 Å thick, with its lowest 67% of atoms held and Mo and N outermost. In rev-vdW-DF2 it had the lowest surface energy of 12 endings with the film's own formula, of 8 low-index faces that aren't polar, each in its smallest cell. In rev-vdW-DF2's tests of this slab with Cl, CO and an adatom, a finer k-mesh than the energies' moved an energy of adsorption by up to 0.03 eV (1.3%), a wider cell (where the site was the same) by 0.01 eV (0.4%), and more held layers by 0.01 eV (0.6%), where the percentages are of those energies' mean size. In rev-vdW-DF2 3.5% of the bulk crystal's phonon modes are imaginary, down to 125i cm⁻¹, so it may distort, though this slab didn't. By that functional's static energies this ending would take up more N wherever the film is stable, so a lone fragment here binds to a face that would probably be partly covered. Vibrations are taken on a rigid slab, so by the reduced mass the stretch of a bond to one of its N, other than H's, can be a quarter or more too low. The film is taken to be this form of the crystal, though it may grow in another, or be amorphous.", "method": "Plane-wave PAW DFT. rev-vdW-DF2 made the structures and vibrations, from starts that learned potentials proposed, and r²SCAN+rVV10, optB88-vdW and RPBE are single points on those structures. optB88-vdW is close kin to rev-vdW-DF2, so their agreement shows little, and RPBE has no dispersion, so it binds large fragments too weakly. A star marks what is adsorbed. Each fragment is alone in its cell on a clean face, where a film that grows is crowded and rough. Energies are electronic, with no zero-point energy unless they say so. The slab is Mo72N36, with its lowest 72 atoms held, in a cell of 1.08 nm² by 27.5 Å, with a dipole correction. Its k-mesh is 2×2 shifted for structures and 3×3 shifted for energies, which are extrapolated from a Gaussian smearing of 0.2 eV. Each energy had a search for lower electronic states. rev-vdW-DF2's also tested for a magnet, and the other methods have spin only where it found one. Free molecules and solids were relaxed in rev-vdW-DF2 too, in cells and meshes of their own, and each method has one cutoff for them and the slab. Atoms count as bonded within 1.22 times the sum of their covalent radii plus 0.1 Å, and hollows of different stacking aren't told apart. Wavenumbers are with the slab held still, so by the reduced mass the stretch of a bond to one of its atoms is too low, by up to about half where that atom is much the lighter.", "search": "The learned potential PET-MAD relaxed 32 starts, which were made by docking it at random sites. It then tried 16 changes to the lowest. Another learned potential relaxed 96 more starts. DFT relaxed 3 of the proposed structures.", "known_errors": ["Against 9 binding energies of H, O and small molecules on Ru, Rh and Ir, derived from measurements, the mean absolute error was 0.33 eV (29% of the mean size) in rev-vdW-DF2, 0.49 (43%) in r²SCAN+rVV10, 0.33 (29%) in optB88-vdW and 0.29 (25%) in RPBE. In rev-vdW-DF2, all of them were too strong. RPBE's error is mostly that of NH₃ and two alkanes, which it binds too weakly or not at all. In rev-vdW-DF2, 7 differences between them of over 0.2 eV (0.61 on average) were 25% off, and 100% had the right sign. So rev-vdW-DF2 missed our pass mark (0.2 eV and 25%, with differences under 50% off and 85% right in sign). Trends between faces are barely tested. No measured case had a halogen, a precursor or a large ligand, or was on Mo or a compound.", "A random 75 early fragments were searched again, about three times as hard and from another seed. In rev-vdW-DF2 that found a state over 0.1 eV lower (3% of a mean formation energy) in 6 of them, by at most 0.8 eV. The larger ones among them had had about 50 to 65 starts on PET-MAD, where later ones have 112."], "first_starts_that_became_something_else_on_PET-MAD": {"PH* + H*": 19, "2 H* + P*": 9}, "formation_energy_eV": {"reaction": "PH3(g) → PH2* + 0.5 H2(g)", "rev-vdW-DF2": -1.71, "r²SCAN+rVV10": -1.86, "optB88-vdW": -1.68, "RPBE": -1.14, "range": "0.72 eV, 45% of their mean size (0.18 eV without RPBE)", "signs": "agree"}, "in_rev-vdW-DF2": {"bonded": "P to 2 Mo", "bonds_to_the_slab_Å": {"P1–Mo(s)": [2.5, 2.51]}, "own_bonds_Å": {"P1–H2": 1.43, "P1–H3": 1.43}, "bader_charge_e": -0.37, "bader_charges_e": {"P1": 0.56, "H2": -0.48, "H3": -0.45}, "work_function_eV": {"clean": 4.15, "with_it": 4.13}, "d_band_centre_of_the_bonded_atoms_when_clean_eV": -0.3, "largest_move_of_a_slab_atom_Å": 0.14, "wavenumbers_cm-1": "83 194 280 386 464 532 1046 2261 2305", "poses_and_their_eV_above_it_on_the_structures_mesh": [["P to 2 Mo", 0.0], ["P to 3 Mo; H to 1 Mo (×2)", 0.31]], "structure_Å": "P1 0.00 0.00 1.72; H2 -0.04 1.23 2.45; H3 -0.03 -0.89 2.84; Mo(s) -1.37 -0.51 -0.30; Mo(s) 1.52 -0.49 -0.21"}, "doubts": ["Some of these results are doubtful; see the notes after them."], "notes_on_the_results": {"doubts": ["In DFT 1 of its 3 starts didn't stay whole, and the lowest of those became PH* + H*, so this minimum may be a high and short-lived one, whose energy is no guide to how strongly the face binds it."]}, "run_times": ["a search for a fragment's poses with the learned potential PET-MAD (111 atoms): 258 s on 16 vCPUs (AMD EPYC).", "relaxations with a learned potential, and not DFT (111 atoms): 12 s on one shared H100.", "rev-vdW-DF2 relaxation of a slab, 4 runs (108 to 111 atoms): 56 to 706 s each on 16 vCPUs (AMD EPYC, Intel Xeon).", "rev-vdW-DF2 single point on a slab, with a search for lower electronic states, 3 runs (108 to 111 atoms): 31 to 1,487 s each on 16 vCPUs (AMD EPYC, Intel Xeon).", "r²SCAN+rVV10 single point on a slab, with a search for lower electronic states, 2 runs (108 to 111 atoms): 227 to 749 s each on 16 vCPUs (AMD EPYC, Intel Xeon).", "optB88-vdW single point on a slab, with a search for lower electronic states, 2 runs (108 to 111 atoms): 95 to 179 s each on 16 vCPUs (AMD EPYC, Intel Xeon).", "RPBE single point on a slab, with a search for lower electronic states, 2 runs (108 to 111 atoms): 63 to 122 s each on 16 vCPUs (AMD EPYC, Intel Xeon).", "rev-vdW-DF2 force constants of an adsorbate by finite differences in the DFT code (111 atoms): 580 s on 16 vCPUs (AMD EPYC)."]}